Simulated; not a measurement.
{"formula": "TiNb6Mo", "space_group": "Cmmm", "property": "plasma frequency and Fermi velocity", "method": {"name": "r²SCAN", "program": "The DFT code and BoltzTraP2 26.3.1", "known_error": "In our tests on 28 metals, its plasma frequencies missed the measured ones by 13% in the median and were mostly too high, most of all in the magnets Fe and FeSn, at 1.7 and 2.6 times the measured."}, "notes": ["BoltzTraP2 interpolated the bands from 6636 irreducible k-points. The sums over the Fermi surface are at 300 K, without spin–orbit coupling. The plasma frequency is Drude's, unscreened. All electrons are taken to have one mean free path λ, which isn't calculated. Correlations that make electrons heavier are left out.", "These are the figures of the magnetic order that is given, and can change much with that order."], "caution": "The crystal's structure or ground state is in some doubt; see the notes after the results.", "structure": {"cell": {"a": 6.588, "b": 9.237, "c": 4.615}, "sites": [["Ti", "2a", 0, 0, 0], ["Nb", "4e", 0.25, 0.25, 0], ["Nb", "4h", 0.2622, 0, 0.5], ["Nb", "4j", 0, 0.2423, 0.5], ["Mo", "2b", 0.5, 0, 0]], "relaxed_in": "r²SCAN", "starting_structure": "a calculated one from the Alexandria database"}, "values": {"plasma_frequency_eV": 5.49, "rms_fermi_velocity_1e5_m_per_s": 4.19, "resistivity_times_mean_free_path_1e-16_ohm_m2": 7.6, "lowest_plasma_frequency_eV": 4.92, "highest_plasma_frequency_eV": 6.38, "resistivity_times_mean_free_path_along_best_axis_1e-16_ohm_m2": 5.39, "resistivity_times_mean_free_path_along_worst_axis_1e-16_ohm_m2": 9.95}, "ground_state": {"method": "r²SCAN", "program": "dft", "energy_above_hull_meV_per_atom": 19, "magnetic_order": "antiferromagnetic", "kind_of_order_is_decided_in_this_method": false}, "notes_on_the_results": {"notes": ["The plasma frequency is 6.38 eV along a, 5.04 along c and 4.92 along b, with a root mean square of 5.49. On their own k-mesh, these sums have 1.15 states per eV and atom at the Fermi level.", "The resistivity times λ is 5.39 × 10⁻¹⁶ Ω m² along a, 9.20 along b and 9.95 along c, with a harmonic mean of 7.60.", "The remaining notes are on the crystal's structure and ground state.", "The magnetic order is undecided, since the lowest states are too close to rank with confidence. DFT often gives a metal weak moments that the real one lacks, so this one's may not be real."]}, "run_times": {"this_property": ["r²SCAN single point with band energies, 33 runs (16 atoms, 360 k-points, spin-polarised): from 30 s (bands at 140 k-points) to 3.1 min (bands at 320 k-points) on 16 vCPUs, summing to 39 min.", "BoltzTraP2, band interpolation and Boltzmann transport, 5 runs (16 atoms): from 9 s (36 bands, 55 irreducible k-points) to 43 s (36 bands, 2,316 irreducible k-points) on 4 vCPUs (Intel Xeon), summing to 93 s.", "BoltzTraP2, band interpolation and Boltzmann transport (16 atoms, 36 bands, 6,636 irreducible k-points): 3.1 min on 32 vCPUs (Intel Xeon).", "Together these used 12 vCPU-hours."]}}